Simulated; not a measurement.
{"formula": "GeTa2O6", "space_group": "Cc", "property": "point defect", "of": {"defect": "interstitial Ge"}, "method": {"name": "r²SCAN supercell at one k-point, searched from several starting structures in PBEsol, relaxed in VASP, given its energies by single points in our DFT code, corrected for its size, and set against HSE06's band edges", "program": "VASP 6.6.1 for the supercells' structures, with our DFT code for their energies, our DFT code for the band edges and the permittivity, and pydefect 0.10.1 for the correction", "known_error": "This sort of defect wasn't checked systematically, but donors' levels deeper than 0.1 eV were 0.4 eV from measured ones on average, and anion vacancies' 0.6 eV; formation energies were 0.5 eV off for Schottky and Frenkel pairs, nearly all in halides, and a like calculation of neutral oxygen vacancies was 0.8 eV off. All those tests but the oxygen vacancies' had VASP's energies for the supercells, and not our DFT code's. The cells weren't relaxed again in our DFT code, which would usually change the energies only slightly. A capture's relaxation and emission peak are more sensitive to that."}, "notes": ["Charges from +4 to 0 were calculated, in a supercell of 72 atoms whose images lie 10.4 Å apart. There, at one mean-value k-point, away from Γ, VASP relaxed 19 defect structures with PBEsol, and then, with r²SCAN, the best at each charge that the defect held. A relaxation stops, often at its first step in the second functional, once it is predicted to gain under 4 meV more in the first or 8 meV in the second, and that gain is counted. One that runs out of steps may have up to 50 meV left. The size correction (after Kumagai and Oba) uses a static permittivity of 20 to 45 by axis.", "Each charge's spin was chosen at a k-point that splits degenerate levels, and in PBEsol unless another came close there, so a higher one may be the true one. Only its likeliest places were calculated, so a lower one may have been missed. Only the nearest neighbours are listed, so longer bonds may be left out. In such a compound of Ta, HSE06's gap may be too wide as well as too narrow, and the levels' depths err with it. The edges' error also passes into the formation energies of charged states, and of those with a shallow or localised carrier.", "The remaining notes are on the crystal's structure and ground state.", "The gap in r²SCAN is typically 20 to 30% too narrow, by our tests."], "caution": "Some of these results are doubtful; see the notes after them.", "values": {"host_band_gap_eV": 3.3, "stable_charges": [4, 2, 0], "further_charges_may_be_stable": true, "transition_levels": [{"charges": "+4/+2", "above_valence_band_eV": 1.5, "below_conduction_band_eV": 1.8}, {"charges": "+2/0", "above_valence_band_eV": 3.04, "below_conduction_band_eV": 0.26}], "formation_energy_with_fermi_level_at_valence_band_top_eV": {"+4": -4.82, "+3": -3.29, "+2": -1.82, "0": 4.25}, "formation_energy_with_fermi_level_in_mid_gap_eV": 1.47, "growth_for_these_energies": {"favours_the_defect": "most", "chemical_potentials_from_elements_at_0_K_eV": {"Ge": 0.0}, "in_equilibrium_with": ["the phases into which the crystal would decompose, in its place", "elemental Ge"]}, "capture_of_a_carrier": {"charge_before": 4, "captures": "electron", "zero_phonon_line_eV": 1.77, "relaxation_energy_eV": 0.73, "mean_phonon_energy_meV": 59, "huang_rhys_factor": 12.2, "classical_barrier_to_nonradiative_capture_eV": 0.37, "emission_peak_if_radiative_eV": 1.04, "emission_width_at_300_K_eV": 0.54}}, "structure": {"cell": {"a": 16.9, "b": 4.856, "c": 5.547, "beta": 90.03}, "sites": [["Ge", "4a", 0, 0.1912, 0], ["Ta", "4a", 0.1637, 0.2474, 0.3718], ["Ta", "4a", 0.3268, 0.2544, 0.0341], ["O", "4a", 0.0618, 0.0775, 0.2991], ["O", "4a", 0.1348, 0.4578, 0.6354], ["O", "4a", 0.2103, 0.0627, 0.0495], ["O", "4a", 0.2738, 0.436, 0.3448], ["O", "4a", 0.3502, 0.044, 0.7607], ["O", "4a", 0.4235, 0.4244, 0.0804]], "relaxed_in": "r²SCAN", "starting_structure": "a guess, made by putting other elements into another crystal's structure, and relaxing or resizing it with learned potentials"}, "ground_state": {"method": "r²SCAN", "program": "our DFT code", "energy_above_hull_meV_per_atom": 18, "magnetic_order": "none"}, "notes_on_the_results": {"notes": ["Aligned by the mean electrostatic potential, HSE06's valence-band top lies 0.33 eV below r²SCAN's, and its conduction-band bottom 0.34 eV above r²SCAN's, whose gap is 2.63 eV with the supercell's settings. These values leave out spin–orbit coupling, which narrows the ground state's gap by 0.05 eV. Unless it is said below, a deep level stays put while those edges move, so its depth changes by that edge's shift.", "The formation energies and levels are from single points in our DFT code with r²SCAN, at the same k-point, on the structures that VASP relaxed: the perfect cell's and the defect's at charges of +4, +3, +2 and 0. The elements' energies are our DFT code's too, as the chemical potentials are. The structures, the spins, the orbitals that decide which states count and the relaxation that follows a capture are VASP's. So are r²SCAN's own gap and band edges above, and the energy by which the perfect crystal traps a carrier, which therefore compares only roughly with the energies here.", "The level (+4/+2) takes more than one electron at once, but there the charge +3 lies 0.04 eV higher, so near that a negative U isn't shown. The level (+2/0) is where those two charges cross, but the charge +1 may be stable between them, since its electron might trap itself in so polar a crystal, and no distortion that would trap it was calculated. The charge of 0 may not be stable at all, since the state at a charge of +1 may lie lower.", "At a charge of +2, it has 3 O at 2.01 to 2.24 Å, and one Ge atom has moved 0.9 Å away from it. At a charge of +4, it has 3 O at 1.90 to 1.99 Å. At a charge of 0, it has 3 O at 2.17 to 2.62 Å, 1 Ge at 2.57 Å and 1 Ta at 2.63 Å, and 3 Ge atoms have moved 0.6 to 0.7 Å off their sites.", "These energies put the crystal 18 meV per atom above its competing phases of other formulas, which is within the functional's error, so it is taken as level with them, which narrows the chemical potentials' range or fixes them.", "At a charge of +4 the defect can capture an electron from the conduction-band bottom, which frees 1.77 eV. The atoms then move, by 3.0 amu^½ Å in mass-weighted distance, and give 0.73 eV to phonons, so the emission peaks at 1.04 eV. Of that relaxation, 0.27 eV is the correction for the cell's size, mostly for the ions' polarisation beyond it. The motion and its forces are only those within the cell. By the forces that set off that motion, the phonons' mean energy is 59 meV, and so the Huang–Rhys factor is 12. That makes the band 0.49 eV wide at half its height in the cold, and 0.54 eV at 300 K. The two states' parabolas cross 0.37 eV up, which is the classical barrier to capture without light. Any error in HSE06's gap passes into these energies. This capture is at the level (+4/+3), 1.53 eV above the valence-band top and 1.77 eV below the conduction-band bottom. That isn't among the levels above, since the state at a charge of +3 misses being stable by 0.04 eV where it comes nearest. In that state, with one unpaired electron and 55% of the atoms' spin on three Ge, it has 3 O at 1.95 to 2.11 Å, and one Ge atom has moved 0.8 Å away from it. Stiff modes rule the phonons' mean energy, so the Huang–Rhys factor is a lower bound. The electron is taken from its band's edge, though by this method it first traps itself in this crystal, by 0.18 eV, which would lower the zero-phonon line by as much. In our tests in GaN, this method's emission peaks were 0.15 to 0.9 eV too low.", "No run was made at a negative charge, since the search stops where PBEsol shows no level of the defect's own for more electrons, so such a state isn't ruled out.", "These further numbers aren't settled. With a calculated band mass of 1.7 free-electron masses, a hydrogen-like model would bind the electron at a charge of +1 by roughly 0.098 eV.", "O₂ is taken as no richer than at 1000 K and 1 bar, and all else is at 0 K. With the Fermi level less than 1.20 eV above the valence-band top its energy is below zero, so it would form until it had pushed the Fermi level back."]}, "run_times": {"this_property": ["Our DFT code, r²SCAN single point (18 atoms, 36 k-points): 17 s on 4 vCPUs (Intel Xeon).", "Our DFT code, HSE06 single point with band energies (18 atoms, 36 k-points, bands at 3 k-points): 93 s on 16 vCPUs (Intel Xeon).", "Our DFT code, r²SCAN single point with band energies (18 atoms, 100 k-points, bands at 4 k-points): 64 s on 4 vCPUs (Intel Xeon).", "Our DFT code, r²SCAN DFPT Γ-point phonons, permittivity and Born charges with their ground state (18 atoms, 72 k-points, further k-points of its own for the field's response): 71 s on 16 vCPUs (AMD EPYC).", "pydefect, finite-size charge corrections, 19 runs: 2 to 3 s each on 4 vCPUs, summing to 41 s.", "Our DFT code, r²SCAN single point, 5 runs (1 k-point): from 31 s (73 atoms) to 64 s (73 atoms, spin-polarised, charged cell) on 4 vCPUs (Intel Xeon), summing to 3.4 min.", "Its runs, timed or not, include those on the perfect crystal, and any on an element, but not those behind its hull of competing phases."]}}